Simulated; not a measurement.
{"formula": "Ta4InSiC2", "space_group": "P-6m2", "property": "electric field gradients and quadrupole couplings", "method": {"name": "r²SCAN", "program": "dft", "known_error": "In our tests on 74 crystals, 83 quadrupole couplings of various elements lay typically 10% from the measured ones, and within 25% four times in five, though small ones can be far off."}, "notes": ["The gradients are for atoms at rest. Vzz is the tensor's principal value of largest size. A coupling is the size of eQVzz/h, for the isotope's tabulated quadrupole moment Q (Stone, IAEA, INDC(NDS)-0833, 2021). A site's number counts its element's sites in the structure's order.", "Spin–orbit coupling is left out, which can move the gradients at and beside Ta and In. In our tests it moved some heavy elements' by next to nothing, and Bi's in Bi₂Se₃ by over half."], "caution": "Some of these results are doubtful; see the notes after them.", "values": {"sites": {"Ta1": {"Vzz_1e21_V_per_m2": 1.45, "asymmetry": 0.0, "isotope": "181Ta", "quadrupole_coupling_size_MHz": 111, "highest_NQR_line_MHz": 23.7}, "Ta2": {"Vzz_1e21_V_per_m2": 10.4, "asymmetry": 0.0, "isotope": "181Ta", "quadrupole_coupling_size_MHz": 795, "highest_NQR_line_MHz": 170}, "In": {"Vzz_1e21_V_per_m2": -19.4, "asymmetry": 0.0, "Vzz_axis": "along c", "isotope": "115In", "quadrupole_coupling_size_MHz": 362, "highest_NQR_line_MHz": 60.3}, "Si": {"Vzz_1e21_V_per_m2": -4.37, "asymmetry": 0.0}, "C": {"Vzz_1e21_V_per_m2": 0.02}}}, "structure": {"cell": {"a": 3.18, "c": 13.352}, "sites": [["Ta", "2g", 0, 0, 0.3584], ["Ta", "2h", "1/3", "2/3", 0.1788], ["In", "1a", 0, 0, 0], ["Si", "1d", "1/3", "2/3", 0.5], ["C", "2i", "2/3", "1/3", 0.267]], "relaxed_in": "r²SCAN", "starting_structure": "a calculated one from the Open Quantum Materials Database"}, "ground_state": {"method": "r²SCAN", "program": "dft", "energy_above_hull_meV_per_atom": 98, "magnetic_order": "none"}, "notes_on_the_results": {"notes": ["By Löwdin's projections, In's p orbital along the axis of Vzz holds 1.00 electrons, and the two across it 0.66 each on average. These counts move charge from anions to cations, so they compare only between sites with like neighbours, and to about 0.03 electron. In our tests such counts followed large changes of a gradient, but not always those of about 10%.", "At Ta1, Ta2, Si and C, a coarser mesh of k-points may change the gradient by up to a quarter, or by 0.04 × 10²¹ V/m² where it is small.", "At C the asymmetry comes out as 0.00. Only Vzz is given as a value, and it shows only that the gradient is near zero, since in a metal so small a one may be mostly the k-mesh's noise."]}, "run_times": {"this_property": ["r²SCAN single point with electric field gradients (8 atoms, 4,056 k-points): 26 s on 16 vCPUs (Intel Xeon).", "r²SCAN single point with electric field gradients (8 atoms, 2,000 k-points): 33 s on 4 vCPUs (Intel Xeon).", "r²SCAN single point (8 atoms, 1,024 k-points): 30 s on 4 vCPUs (Intel Xeon).", "Together these used 11 vCPU-minutes."]}}